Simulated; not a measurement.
{"formula": "Ba2LaCu2TaO8", "space_group": "P4/mmm", "property": "relaxed structure and formation energy", "method": {"name": "r²SCAN", "program": "dft", "known_error": "On oxides and halides in our tests, it missed measured formation enthalpies by 0.07 eV per atom and volumes by 1% on average. Its competing phases and elements may have used any of our builds. Put on one zero, their energies agreed within 0.13 meV per atom in nine of ten, but about one magnetic run in fifty ended in another state."}, "notes": ["The values with spin–orbit coupling rest on a further run, with no atom moved and the spins started along c. All the others leave it out.", "The hull is built from a list of measured and predicted phases of these elements, in the same method. Most of those were relaxed by a learned potential and then loosely by DFT, which in a few left the potential's cell as it was.", "In our tests the cohesive energies of 22 transition metals missed by 0.4 eV per atom on average, and a compound carries its elements' errors in proportion.", "A label such as O1 counts that element's sites, in the structure's order.", "Our list of phases has no other structure of this formula, so none was compared.", "r²SCAN binds monovalent Cu in oxides too weakly against divalent Cu and the metal, by about 0.1 eV for each Cu atom in our test against measurement. So it makes Cu₂O unstable against CuO and Cu, though the real one is stable.", "Its gap is called direct or indirect in the zone of the magnetic cell, which is twice as large as the crystal's primitive cell and folds its bands.", "r²SCAN can choose the wrong magnetic order, or give one to a crystal that really has none."], "caution": "Some of these results are doubtful; see the notes after them.", "structure": {"cell": {"a": 3.971, "c": 12.07}, "sites": [["Ba", "2g", 0, 0, 0.3055], ["La", "1a", 0, 0, 0], ["Cu", "2h", 0.5, 0.5, 0.1447], ["Ta", "1d", 0.5, 0.5, 0.5], ["O", "2e", 0, 0.5, 0.5], ["O", "2h", 0.5, 0.5, 0.3373], ["O", "4i", 0, 0.5, 0.1303]], "relaxed_in": "r²SCAN", "before_relaxation": {"source": "a calculated one from the Materials Project", "space_group": "P4/mmm", "cell": {"a": 4, "c": 12.232}, "sites": [["Ba", "2g", 0, 0, 0.3052], ["La", "1a", 0, 0, 0], ["Cu", "2h", 0.5, 0.5, 0.1406], ["Ta", "1d", 0.5, 0.5, 0.5], ["O", "2e", 0, 0.5, 0.5], ["O", "2h", 0.5, 0.5, 0.3379], ["O", "4i", 0, 0.5, 0.128]]}}, "values": {"formation_energy_eV_per_atom": -2.654, "energy_above_hull_meV_per_atom": 0, "cohesive_energy_eV_per_atom": 5.97, "band_gap_eV": 0.48, "gap_is_direct": false, "least_direct_gap_eV": 0.99, "density_g_per_cm3": 7.41, "volume_Å3_per_atom": 13.59, "magnetic_order": "antiferromagnetic", "kind_of_order_is_decided_in_this_method": true, "net_moment_μB_per_formula_unit": 0.0, "formation_energy_with_spin_orbit_eV_per_atom": -2.653, "band_gap_with_spin_orbit_eV": 0.46, "dimensions_of_bonding": 3, "is_polar": false, "nearest_neighbours_Å": {"Ta–O": 1.96, "Cu–O": 1.99, "La–O": 2.53, "Ba–O": 2.83}, "neighbours": {"Ba": "12 O (4 at 2.83, 4 at 2.90 and 4 at 3.07 Å) [BaO₁₂ cuboctahedron]", "La": "8 O at 2.53 Å [LaO₈ cube]", "Cu": "5 O (4 at 1.99 and 1 at 2.32 Å) [CuO₅ square pyramid]", "Ta": "6 O (2 at 1.96 and 4 at 1.99 Å) [TaO₆ octahedron]", "O1": "2 Ta at 1.99 Å (180° apart) and 4 Ba at 3.07 Å", "O2": "1 Ta at 1.96 Å, 1 Cu at 2.32 Å (Ta–O–Cu 180°) and 4 Ba at 2.83 Å", "O3": "2 Cu at 1.99 Å (170° apart), 2 La at 2.53 Å and 2 Ba at 2.90 Å"}, "shortest_distances_of_other_pairs_Å": {"La–Cu": 3.31, "Ba–Cu": 3.41, "Cu–Cu": 3.49, "Ba–Ta": 3.66, "Ba–La": 3.69, "Ba–Ba": 3.97, "La–La": 3.97, "Ta–Ta": 3.97}, "lowest_mixture_of_other_formulas": [{"formula": "Ba3CuTa2O9", "space_group": "C2/m", "share_of_atoms": 0.536, "formation_energy_eV_per_atom": -2.968, "structure_is_from": "our own calculations"}, {"formula": "La2CuO4", "space_group": "I4/mmm", "share_of_atoms": 0.188, "formation_energy_eV_per_atom": -2.874, "structure_is_from": "the Materials Project"}, {"formula": "Ba2LaCu4O8", "space_group": "Cmmm", "share_of_atoms": 0.134, "formation_energy_eV_per_atom": -1.875, "structure_is_by_analogy": true}, {"formula": "Ba2LaCu3O6", "space_group": "P4/mmm", "share_of_atoms": 0.107, "formation_energy_eV_per_atom": -2.101, "structure_is_from": "the Materials Project"}, {"formula": "CuO", "space_group": "C2/c", "share_of_atoms": 0.036, "formation_energy_eV_per_atom": -0.771, "structure_is_from": "the Materials Project"}], "energy_above_that_mixture_meV_per_atom": -21}, "measured": ["Measured: volume 13.55 Å³/atom (diffraction)."], "notes_on_the_results": {"notes": ["A learned potential took the relaxation's first steps, and DFT finished it. Its relaxation looked for no distortion of lower symmetry, except any that an order of spins or orbitals brings. A separate calculation of its harmonic phonons, in the same method, gave an imaginary mode. That may mean that the crystal would distort at 0 K, but in a metal or a magnet it can also be only an error of that calculation. These values are for the structure as given.", "Through its 12 O, Ba shares faces with 5 Ba, 1 La, 4 Cu and 4 Ta, and corners with 8 Ba and 4 La. Through its 8 O, La shares faces with 2 Ba, edges with 4 La and 8 Cu, and corners with 8 Ba. Through its 5 O, Cu shares faces with 4 Ba, edges with 4 La, and corners with 4 Cu (Cu–O–Cu 170°) and 1 Ta. Through its 6 O, Ta shares faces with 8 Ba, and corners with 2 Cu and 4 Ta (Ta–O–Ta 180°).", "The formation energy is relative to bcc Ba, double hcp La, fcc Cu, bcc Ta and O₂ molecules.", "The relaxed crystal is itself among the listed phases, one from the Materials Project, and the Materials Project or the COD lists a sample in its space group.", "Without a U, the gap in r²SCAN of a compound with moments on an open d shell can be several times too narrow."]}, "run_times": {"relaxation_and_ground_state": ["r²SCAN single point, 11 runs: from 9 s (14 atoms, 144 k-points, light settings) to 49 s (28 atoms, 100 k-points, spin-polarised) on 4 vCPUs, summing to 4.3 min.", "r²SCAN single point, 9 runs (spin-polarised): from 9 s to 21 s (both of those: 28 atoms, 72 k-points, light settings) on 16 vCPUs (AMD EPYC), summing to 2.1 min.", "r²SCAN relaxation, 3 runs (14 atoms, 196 k-points, spin-polarised, 6 steps): 17 to 40 s each on 16 vCPUs, summing to 80 s.", "r²SCAN relaxation (28 atoms, 100 k-points, spin-polarised, 5 steps): 5 s on one H100 GPU.", "r²SCAN single point with band energies, 7 runs (28 atoms, spin-polarised): from 17 s (100 k-points, bands at 7 k-points) to 38 s (100 k-points, bands at 60 k-points) on 16 vCPUs (AMD EPYC), summing to 2.5 min.", "r²SCAN+SOC single point with band energies (28 atoms, 32 k-points, bands at 13 k-points): 2.2 min on 16 vCPUs (AMD EPYC).", "Together these used 2.4 vCPU-hours and 5 s of an H100."]}}